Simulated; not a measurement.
{"formula": "Ba2CaBi2", "space_group": "Ibam", "property": "Bader charges", "method": {"name": "r²SCAN+rVV10, with Bader's analysis of the density", "program": "our DFT code", "known_error": "In our tests on over 100 crystals, our DFT code's and VASP's mean charges of an element differed by 0.01 e in the median, and by about 0.3 e at most, in perchlorates, where our DFT code's match a calculation with all the electrons."}, "notes": ["A Bader charge is not an oxidation state: in a salt it's usually smaller, and in an alloy it also counts how the atoms share the space.", "Our own script averages the atoms' charges, and gives any maximum of the density on a bond between two like atoms of a non-metal or metalloid to those atoms.", "The values leave out spin–orbit coupling.", "The remaining notes are on the crystal's structure and ground state.", "The ground state's two gaps alone don't show whether spin–orbit coupling has inverted the bands.", "Without spin–orbit coupling, the gap in r²SCAN+rVV10 of a compound of Pb, Bi or Po can be far wider than the real one, as it is in PbTe and Bi₂Te₃.", "With spin–orbit coupling a gap in r²SCAN+rVV10 is usually too narrow, unless the bands are inverted, so it needn't be nearer the real one than the gap without."], "caution": "The crystal's structure or ground state is in some doubt; see the notes after the results.", "values": {"mean_charges_e": {"Ba": 1.29, "Ca": 1.31, "Bi": -1.95}, "mean_basin_volumes_Å3": {"Ba": 34.0, "Ca": 16.6, "Bi": 66.0}}, "structure": {"cell": {"a": 8.389, "b": 14.121, "c": 7.315}, "sites": [["Ba", "8j", 0.1563, 0.3559, 0], ["Ca", "4a", 0, 0, 0.25], ["Bi", "8j", 0.2393, 0.1128, 0]], "relaxed_in": "r²SCAN+rVV10", "starting_structure": "a calculated one from the Alexandria database"}, "ground_state": {"method": "r²SCAN+rVV10", "program": "our DFT code", "energy_above_hull_meV_per_atom": 28, "magnetic_order": "none"}, "notes_on_the_results": {"notes": ["The remaining notes are on the crystal's structure and ground state.", "Another structure of this formula, one from Alexandria in space group Cmc2_1, lies 26 meV per atom below the crystal."]}, "run_times": {"this_property": ["Our DFT code, r²SCAN+rVV10 single point with Bader charges (10 atoms, 5×5×5 k-mesh): 39 s on 4 vCPUs (AMD EPYC)."]}}